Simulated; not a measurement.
{"formula": "BaPtRuO6", "space_group": "P312", "property": "lattice thermal conductivity", "of": {"temperature_K": 300}, "method": {"name": "the phonons' Boltzmann equation with three-phonon, four-phonon and isotope scattering but none by electrons or spins, and wave-like tunnelling between branches, on forces from r²SCAN", "program": "The DFT code, phono3py 4.13 and FourPhonon 1.3, with our own scripts for the force constants", "known_error": "In our test on six metals, against the lattice's part in published calculations that have the electrons' scattering, three came within 15% and three were about 2 to 4 times too high, and four carbides and nitrides that we checked for their high values were 4 to 9 times too high."}, "notes": ["The crystal is taken as perfectly ordered, and any mixing of its elements on one kind of site, as in a solid solution, would usually lower the conductivity, and greatly if their masses differ widely.", "The conductivity is a mean over directions, for the perfect lattice as it is at 0 K, whether or not that survives to this temperature.", "The force constants were fitted to the forces in 158 randomly displaced supercells, without the long-range forces of Born charges, which need a gap.", "The forces are those of the ferromagnetic state that was calculated, at 0 K. Heat that the spins carry is left out, and so is their scattering of phonons. That scattering would lower the lattice's part, above all where the spins are disordered.", "In r²SCAN the crystal has no gap, or one of under 0.1 eV. Heat that electrons carry, which is most of a good metal's, is left out, and so is their scattering of phonons. In our test, InAs, InSb and black phosphorus, whose calculated gaps are under 0.1 eV, came within 13% of their measured conductivities. Cu, TiC and θ-TaN came within 15% of the lattice's part in published calculations that have that scattering, but W was 4 times as high. Al was about 2 to 3.5 times as high as published even without it. TiN, HfN, TaC and NbC, which were checked for their high values, were 4 to 9 times as high as published lattice parts.", "The strongest bonds set the cubic forces' share, which says little of a loosely held atom.", "The carriers' medians are weighted by the heat that each mode carries, and that of the free path needn't be the product of the other two. These medians follow whichever modes still carry the heat, so more scattering can raise them.", "The carriers' speed along a direction is only its part that way, and the figures that name no direction are of the mean.", "Branches are counted from the lowest at each wavevector.", "The phonons' mesh has 1,089 wavevectors, and a listed mode's share of the heat is that of all its equivalent wavevectors together. The modes nearest Γ also stand for the longer waves that the mesh misses, so their shares, and those of the lowest frequencies, depend on the mesh.", "Tunnelling between branches is in the conductivity, and is left out of the shares of the heat and of the medians.", "The heat capacity and the diffusivity too are the vibrations' alone.", "The supercells' electrons are smeared by 0.2 eV, which weakens any anomaly that comes from the Fermi surface.", "Wavevectors q are in the reciprocal axes of the conventional cell.", "The values leave out spin–orbit coupling.", "The remaining notes are on the crystal's structure and ground state.", "Without a U, r²SCAN can turn an insulating oxide or halide with moments into a metal.", "The magnetic orders were compared without spin–orbit coupling, which is strong on Ru, and can change which is lowest.", "r²SCAN can give a metal moments that are too large, or that the real one lacks, and can choose the wrong order."], "caution": "Some of these results are doubtful; see the notes after them.", "values": {"conductivity_W_per_m_K": 4.9, "conductivity_by_axis_W_per_m_K": {"a": 6.1, "b": 6.1, "c": 2.6}, "isotopically_pure_conductivity_W_per_m_K": 5.0, "conductivity_in_100_nm_grains_W_per_m_K": 3.9, "conductivity_by_axis_within_one_100_nm_grain_W_per_m_K": {"a": 4.9, "b": 4.9, "c": 1.9}, "frequency_below_which_heat_is_carried_in_100_nm_grains_cm-1": {"50%": 68, "90%": 183}, "percent_of_heat_by_the_lowest_three_branches_in_100_nm_grains": 59, "lattice_thermal_diffusivity_mm2_per_s": 2.3, "isochoric_heat_capacity_MJ_per_m3_K": 2.13, "heat_carriers": {"median_free_path_nm": 15, "median_speed_km_per_s": 2.4, "median_lifetime_ps": 7.6, "percent_of_heat_capacity_that_carries_half_the_heat": 4.2}, "heat_carriers_along_the_best_direction": {"median_speed_km_per_s": 2.0, "median_lifetime_ps": 7.1, "percent_of_heat_capacity_that_carries_half_the_heat": 2.7}, "heat_carriers_along_the_worst_direction": {"median_speed_km_per_s": 1.5, "median_lifetime_ps": 12, "percent_of_heat_capacity_that_carries_half_the_heat": 0.75}, "frequency_below_which_heat_is_carried_cm-1": {"50%": 61, "90%": 161}, "percent_of_heat_by_frequency_cm-1": {"0 to 50": 36, "50 to 100": 34, "100 to 150": 15, "150 to 200": 8, "200 to 250": 2, "250 to 300": 3, "over 300": 2}, "percent_of_heat_by_branch": {"1": 20, "2": 23, "3": 22, "4": 4, "5": 1, "6": 11, "7 to 27": 19}, "modes_that_carry_the_most_heat": [{"branch": 3, "at": "q = (1/11, 0, 0)", "equivalent_wavevectors": 6, "frequency_cm-1": 35, "speed_km_per_s": 5.1, "lifetime_ps": 38, "percent_of_heat": 6.3}, {"branch": 3, "at": "q = (1/11, 0, 1/9)", "equivalent_wavevectors": 12, "frequency_cm-1": 42, "speed_km_per_s": 4.7, "lifetime_ps": 15, "percent_of_heat": 3.6}, {"branch": 2, "at": "q = (1/11, 0, 1/9)", "equivalent_wavevectors": 12, "frequency_cm-1": 22, "speed_km_per_s": 2.4, "lifetime_ps": 38, "percent_of_heat": 2.4}, {"branch": 3, "at": "q = (0, 0, 1/9)", "equivalent_wavevectors": 2, "frequency_cm-1": 26, "speed_km_per_s": 3.8, "lifetime_ps": 57, "percent_of_heat": 1.9}, {"branch": 1, "at": "q = (1/11, 0, 1/9)", "equivalent_wavevectors": 12, "frequency_cm-1": 20, "speed_km_per_s": 2.7, "lifetime_ps": 19, "percent_of_heat": 1.5}, {"branch": 2, "at": "q = (1/11, 1/11, 0)", "equivalent_wavevectors": 6, "frequency_cm-1": 28, "speed_km_per_s": 2.6, "lifetime_ps": 32, "percent_of_heat": 1.1}, {"branch": 3, "at": "q = (1/11, 1/11, 0)", "equivalent_wavevectors": 6, "frequency_cm-1": 58, "speed_km_per_s": 4.3, "lifetime_ps": 11, "percent_of_heat": 1.0}, {"branch": 3, "at": "q = (1/11, 0, 2/9)", "equivalent_wavevectors": 12, "frequency_cm-1": 56, "speed_km_per_s": 3.4, "lifetime_ps": 9.6, "percent_of_heat": 1.0}], "heat_capacity_weighted_anharmonic_linewidth_percent_of_frequency": 1.6, "cubic_forces_at_classical_thermal_displacements_percent_of_harmonic": 16, "four_phonon_percent_of_heat_carrying_phonons_scattering": 8, "tunnelling_percent_of_conductivity": 4}, "structure": {"cell": {"a": 5.267, "c": 5.653}, "sites": [["Ba", "1a", 0, 0, 0], ["Pt", "1d", "1/3", "2/3", 0.5], ["Ru", "1f", "2/3", "1/3", 0.5], ["O", "6l", 0.3861, 0.0072, 0.3111]], "relaxed_in": "r²SCAN", "starting_structure": "a calculated one from the Alexandria database"}, "ground_state": {"method": "r²SCAN", "program": "dft", "energy_above_hull_meV_per_atom": 30, "magnetic_order": "ferromagnetic"}, "notes_on_the_results": {"notes": ["The conductivity would be 9% higher without four-phonon scattering, and 1% lower in the relaxation-time approximation.", "Our own correction for the longest sound waves, which phono3py's mesh samples poorly, gives 7% of the conductivity.", "The grains' walls are taken to scatter every phonon. The conductivity in grains includes 0.20 W/(m K) of tunnelling, which was calculated again with the walls' scattering added to the modes' widths. The values by axis within one grain include tunnelling.", "Tunnelling isn't calculated again for the mean values without four-phonon scattering and with one isotope of each element, but is held at 0.20 W/(m K).", "By the fitted force constants, the lowest optical mode at Γ is 89 cm⁻¹, moving the atoms mostly perpendicular to c, with 74% of its kinetic energy on Ba and 14% on Pt; and the lowest mode of the waves that double the cell, at L, is 33 cm⁻¹, moving the atoms mostly perpendicular to c, with 37% of its kinetic energy on Ba, 29% on Pt, 19% on O and 15% on Ru. Under 40 cm⁻¹ the fit can be off by tens of cm⁻¹, and can hide a weak instability. A mode can be low because its atoms are heavy, so these shares needn't show which atom is held most loosely.", "A separate calculation of its harmonic spectrum, by frozen waves, found no imaginary mode at its own wavevectors.", "The remaining notes are on the crystal's structure and ground state.", "The Ru ions lie on a symmetry axis and, by a rough count from the net moment, may have their d level partly filled. Uniform strains that split it led to no clearly lower state, but no run started from a Jahn–Teller distortion that alternates from ion to ion. So r²SCAN could have missed a gap that needs such a distortion, or an order of the orbitals or charges."]}, "run_times": {"this_property": ["Drawing of randomly displaced supercells: 2 s on 4 vCPUs (AMD EPYC).", "r²SCAN single point, 162 runs (spin-polarised): from 21 s (27 atoms, 45 k-points) to 1.8 min (45 atoms, 84 k-points) on 16 vCPUs, summing to 1.9 h.", "phono3py and FourPhonon, phonon Boltzmann transport with three-phonon scattering and randomly sampled four-phonon processes, after a fit of force constants to given forces (9 atoms, 1,089 three-phonon q-points): 4.3 min on 16 vCPUs (AMD EPYC).", "Together these used 31 vCPU-hours."]}}